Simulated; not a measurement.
{"fragment": "Si2H6", "formula": "Si2H6", "covered_by": "F*, 24 in the cell, or 17.7 a nm²", "face": "Mo₃Si(110)", "about": "Part of a network of reactions for the thermal atomic layer deposition of Mo3Si on itself. The slab was cut from the crystal at rev-vdW-DF2's lattice (a = 4.891 Å), and is 6.7 Å thick, with its lowest 44% of atoms held and Si outermost. In rev-vdW-DF2 it had the lowest surface energy of 15 endings of 5 low-index faces that aren't polar, each in its smallest cell, at chemical potentials midway between those of the film's equilibria with its two neighbouring solids. In rev-vdW-DF2's tests of this slab with Cl, CO and an adatom, a finer k-mesh than the energies' moved an energy of adsorption by up to 0.008 eV (0.5%), a wider cell (where the site was the same) by 0.005 eV (0.3%), and more held layers by 0.05 eV (3.1%), where the percentages are of those energies' mean size.", "method": "Plane-wave PAW DFT in our DFT code. rev-vdW-DF2 made the structures and vibrations, from starts that learned potentials proposed, and r²SCAN+rVV10, optB88-vdW and RPBE are single points on those structures. optB88-vdW is close kin to rev-vdW-DF2, so their agreement shows little. RPBE has no dispersion, so it binds large fragments too weakly, to the slab and to each other. A star marks what is adsorbed. Energies are electronic, with no zero-point energy unless they say so. PET-MAD ran with D3 dispersion. The slab is Mo48Si24, with its lowest 32 atoms held, in a cell of 1.35 nm² by 25 Å, with a dipole correction. Its k-mesh is 2×2 shifted for structures and 3×3 shifted for energies, which are extrapolated from a Gaussian smearing of 0.2 eV. Each energy had a search for lower electronic states. rev-vdW-DF2's also tested for a magnet, and the other methods have spin only where it found one. In a bond or a structure the slab's atoms are marked (s) and the layer's (l), and z is from the slab's highest atom under the layer alone. Atoms count as bonded within 1.22 times the sum of their covalent radii plus 0.1 Å, and hollows of different stacking aren't told apart. Wavenumbers are with the slab held still, so by the reduced mass the stretch of a bond to one of its atoms is too low, by up to about half where that atom is much the lighter. The layer is held still too, so the stretch of a heavy atom's bond to one of its light atoms can be several times too low. The layer's copies are spectators, and whatever the equation names is added to them. Every structure has that same count, which stay whole on the slab but are arranged anew, and its energy is taken against the layer alone, as its own search arranged it, which needn't be the lowest way. What is added can squeeze the spectators into the rest of a small cell, which can cost more than on a wide face at this coverage. Only a metal atom that is added, bare or in a complex, may bond to spectators, and not if one of its ligands is their like. Any other bond to one counts as another species, and so as another step. Whether such a layer would form, or last at a process's temperature, isn't tested here.", "the_layer_alone_in_rev-vdW-DF2": {"copies_by_their_bonds": {"F to 1 Mo and 1 Si": 16, "F to 1 Si": 8}, "it_rebuilds_the_face": "It moves atoms of the slab by up to about 0.9 Å."}, "known_errors": ["Against 9 binding energies of H, O and small molecules on Ru, Rh and Ir, derived from measurements, the mean absolute error was 0.33 eV (29% of the mean size) in rev-vdW-DF2, 0.49 (43%) in r²SCAN+rVV10, 0.33 (29%) in optB88-vdW and 0.29 (25%) in RPBE. In rev-vdW-DF2, all of them were too strong. RPBE's error is mostly that of NH₃ and two alkanes, which it binds too weakly or not at all. In rev-vdW-DF2, 7 differences between them of over 0.2 eV (0.61 on average) were 25% off, and 100% had the right sign. So rev-vdW-DF2 missed our pass mark (0.2 eV and 25%, with differences under 50% off and 85% right in sign). Trends between faces are barely tested. No measured case had a halogen, a precursor or a large ligand, or was on Mo or a compound.", "That check is of clean faces. Among spectators only two values were checked, water's binding among O on Ru and CO's barrier to burning among O on Rh (with 0.44 of a layer, against the measured 0.5), and the mean absolute error was 0.18 eV (20% of the mean size) in rev-vdW-DF2, 0.33 (37%) in r²SCAN+rVV10, 0.18 (21%) in optB88-vdW and 0.27 (30%) in RPBE. These are too few for a pass.", "A lower arrangement may exist. A fragment that is no step's reactant has seldom had such a start.", "Of 161 random states and tops on covered faces, a search twice as long from another seed found one lower by over 0.1 eV for 29 (18%), by 1.12 eV at most, and only a higher one for 25. It found one for 1 of the 2 that had none.", "In 14 random cases with no spin in the narrower cells, VASP's r²SCAN+rVV10 gave the saddles' heights over their two ends within 0.008 eV of this program's on average (1.0% of their mean size), and 0.04 eV at worst."], "search": "The learned potential PET-MAD relaxed 112 starts, and then 96 changes to the lowest. The starts brought the free molecule down onto the layer or into a hole in it, or took its poses from the clean face, so a lower form may lie behind a barrier. Some were set aside, as one of the slab's atoms left its site (59 starts); it broke up (2 starts). Another learned potential relaxed the lowest again. DFT relaxed 5 of the proposed structures.", "reaction": "Si2H6(g) → Si2H6*", "its_energy_eV": {"covered": {"rev-vdW-DF2": -0.28, "r²SCAN+rVV10": -0.28, "optB88-vdW": -0.42, "RPBE": 0.13, "range": "0.55 eV, 198% of their mean size (0.14 eV without RPBE)", "signs": "differ, but only by RPBE's"}, "clean": {"rev-vdW-DF2": -1.72, "r²SCAN+rVV10": -1.86, "optB88-vdW": -1.53, "RPBE": -0.82}}, "rise_from_the_clean_face_eV": {"rev-vdW-DF2": 1.44, "r²SCAN+rVV10": 1.59, "optB88-vdW": 1.11, "RPBE": 0.95, "range": "0.64 eV, 50% of their mean size (0.48 eV without RPBE)", "signs": "agree"}, "in_rev-vdW-DF2": {"bonded": "it lies clear of the slab", "bonded_on_the_clean_face": "Si to 2 Mo and 2 Si; H to 1 Mo; Si to 1 Mo and 1 Si; H to 1 Si", "bonds_to_the_slab_Å": "none, and the nearest contact is 3.65 Å", "own_bonds_Å": {"Si1–H2": 1.49, "Si1–H3": 1.49, "Si1–H4": 1.49, "Si1–Si5": 2.35, "Si5–H6": 1.49, "Si5–H7": 1.49, "Si5–H8": 1.49}, "bader_charge_e": 0.04, "bader_charges_e": {"Si1": 1.94, "H2": -0.64, "H3": -0.64, "H4": -0.65, "Si5": 1.94, "H6": -0.64, "H7": -0.65, "H8": -0.64}, "work_function_eV": {"the_layer_alone": 6.38, "with_it": 6.34}, "wavenumbers_cm-1": "27 37 44 58 62 101 151 360 367 418 608 608 815 888 910 915 926 928 2149 2156 2159 2161 2170 2173", "to_the_nearest_spectators_Å": ["H8–F(l) 2.68", "H2–F(l) 2.69", "H8–F(l) 2.76"], "structure_Å": "Si1 0.00 0.00 3.96; H2 -0.31 0.99 2.89; H3 -0.79 -1.24 3.70; H4 -0.43 0.59 5.27; Si5 2.30 -0.48 4.01; H6 3.10 0.78 3.95; H7 2.63 -1.21 5.26; H8 2.68 -1.34 2.85; F(l) 2.34 -2.75 0.59; F(l) -0.11 2.10 0.45; F(l) 3.88 -0.73 0.45"}, "notes": ["Si2H6* is bound differently on the clean face (Si to 2 Mo and 2 Si; H to 1 Mo; Si to 1 Mo and 1 Si; H to 1 Si), so the two faces' values are of unlike states."], "doubts": ["Some of these results are doubtful; see the notes after them."], "notes_on_the_results": {"doubts": ["Si2H6*, with the layer, moves an atom of the slab by about 0.95 Å, so it doesn't simply lie on the face as that was cut.", "On PET-MAD 20 of 112 starts of Si2H6* broke up, so it may split where it reaches the slab, as most of those starts put it in a ready hole in the layer. Its state is only the lowest that stayed whole."]}, "run_times": ["a search for a fragment's layers with the learned potential PET-MAD (104 atoms): 5,550 s on 16 vCPUs (AMD EPYC).", "anneals by molecular dynamics, and relaxations with a learned potential, and not DFT (96 atoms): 98 s on one shared H100.", "relaxations with a learned potential, and not DFT, 2 runs (96 to 104 atoms): 2 s each on one shared H100.", "rev-vdW-DF2 relaxation of a slab in our DFT code, 10 runs (96 to 104 atoms): 73 to 623 s each on 16 vCPUs (AMD EPYC, Intel Xeon).", "rev-vdW-DF2 single point on a slab in our DFT code, with a search for lower electronic states, 4 runs (96 to 104 atoms): 72 to 603 s each on 16 vCPUs (AMD EPYC, Intel Xeon).", "a search for a fragment's poses with the learned potential PET-MAD (80 atoms): 496 s on 16 vCPUs (AMD EPYC).", "a search for a fragment's poses among spectators with the learned potential PET-MAD (104 atoms): 1,429 s on 16 vCPUs (AMD EPYC).", "r²SCAN+rVV10 single point on a slab in our DFT code, with a search for lower electronic states, 2 runs (96 to 104 atoms): 185 to 349 s each on 16 vCPUs (AMD EPYC, Intel Xeon).", "optB88-vdW single point on a slab in our DFT code, with a search for lower electronic states, 2 runs (96 to 104 atoms): 74 s each on 16 vCPUs (AMD EPYC, Intel Xeon).", "RPBE single point on a slab in our DFT code, with a search for lower electronic states, 2 runs (96 to 104 atoms): 52 to 53 s each on 16 vCPUs (AMD EPYC).", "rev-vdW-DF2 force constants of an adsorbate by finite differences in our DFT code, 2 runs (104 atoms): 674 to 850 s each on 16 vCPUs (Intel Xeon)."]}